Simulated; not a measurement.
{"formula": "TlEuS2", "space_group": "R-3m", "property": "magnetic ground state among collinear orders", "method": {"name": "r²SCAN+rVV10", "program": "dft", "known_error": "On compounds whose moments are Eu's in our tests, it told rightly whether a magnet has a net moment or is an antiferromagnet in 40 of 65, gave a net moment to 25 of the 51 antiferromagnets, and gave moments to all 6 that have no magnetic order. Its competing phases and elements may have used one too. Put on one zero, their energies agreed within 0.13 meV per atom in nine of ten, but about one magnetic run in fifty ended in another state."}, "notes": ["The moments are spins alone, and a site's is that within a sphere whose radius is about 0.4 of its atom's shortest bond.", "The values with spin–orbit coupling rest on a further run, with no atom moved and the spins started along c. All the others leave it out.", "r²SCAN can make the volume of a compound of divalent Eu 5% too small. It also binds trivalent Eu too weakly, by about 0.6 eV for each Eu atom beyond its usual error, in our test against measurement."], "caution": "Some of these results are doubtful; see the notes after them.", "structure": {"cell": {"a": 4.145, "c": 21.399}, "sites": [["Tl", "3a", 0, 0, 0], ["Eu", "3b", 0, 0, 0.5], ["S", "6c", 0, 0, 0.2362]], "relaxed_in": "r²SCAN+rVV10", "starting_structure": "a calculated one from the Materials Project"}, "values": {"magnetic_order": "antiferromagnetic", "kind_of_order_is_decided_in_this_method": true, "net_moment_μB_per_formula_unit": 0.0, "site_moments_μB": {"Eu": [6.38, -6.38], "S": [0.13, -0.13]}, "with_spin_orbit": {"sizes_of_spin_moments_μB": {"Eu": 6.34}}, "without_it_on_the_same_k_points": {"sizes_of_spin_moments_μB": {"Eu": 6.37}}, "list_of_orders": [{"order": "the ground state's order (spins opposed in none of the Eu–Eu pairs at 4.15 Å, none at 7.18 Å and all at 7.54 Å)", "energy_meV_per_magnetic_atom": -11.9}, {"order": "parallel spins", "energy_meV_per_magnetic_atom": 0}, {"order": "spins opposed in 2/3 of the Eu–Eu pairs at 4.15 Å, 2/3 at 7.18 Å and 1/3 at 7.54 Å", "energy_meV_per_magnetic_atom": 0.8}, {"order": "spins opposed in 2/3 of the Eu–Eu pairs at 4.15 Å, 1/3 at 7.18 Å and 1/3 at 7.54 Å", "energy_meV_per_magnetic_atom": 4.9}]}, "ground_state": {"method": "r²SCAN+rVV10", "program": "dft", "energy_above_hull_meV_per_atom": 34}, "notes_on_the_results": {"notes": ["By their coarse meshes of k-points, the list's energies can be several meV off.", "Its Eu has a moment of about 6 μB, which marks it as trivalent, or nearly so. The real trivalent ion has no moment in its ground state, since its orbital moment, which is left out here, cancels its spin. r²SCAN+rVV10 also puts its one empty majority-spin 4f level at or just above the Fermi level, which closes any real gap or makes it far too narrow.", "Spins are parallel out to 7.18 Å, and opposed in all of the Eu–Eu pairs at 7.52 Å and in none at 8.29 Å. The spins form alternating (001) layers, 7.1 Å apart.", "This is the lowest state found from nine collinear starts. The list's distances and energies, per Eu, are from rougher runs with fewer k-points, on the structure relaxed from parallel spins. With the two compared states relaxed and with the full k-points, this state lies 11.9 meV per Eu below parallel spins. The list leaves out further states, from +10.2 up.", "r²SCAN puts europium's filled 4f states too high, which often closes a gap. In that functional the crystal's electrons nearly fill whole bands, so the real one may well be a semiconductor.", "r²SCAN+rVV10 can choose the wrong magnetic order in a metal."]}}